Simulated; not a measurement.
{"step": "MoOCl4* → MoCl4* + O*", "covered_by": "H*, 12 in the cell, or 10.8 a nm²", "face": "Mo(321)", "about": "Part of a network of reactions for the thermal atomic layer deposition of Mo on itself. The slab was cut from the crystal at rev-vdW-DF2's lattice (a = 3.149 Å), and is 8.2 Å thick, with its lowest 45% of atoms held. It has narrow (110) terraces, between close-packed steps. In rev-vdW-DF2's tests of this slab with Cl, CO and an adatom, a finer k-mesh than the energies' moved an energy of adsorption by up to 0.02 eV (0.9%), a wider cell (where the site was the same) by 0.010 eV (0.5%), and more held layers by 0.007 eV (0.4%), where the percentages are of those energies' mean size.", "method": "Plane-wave PAW DFT in our DFT code. rev-vdW-DF2 made the structures and vibrations, from starts that learned potentials proposed, and r²SCAN+rVV10, optB88-vdW and RPBE are single points on those structures. optB88-vdW is close kin to rev-vdW-DF2, so their agreement shows little. RPBE has no dispersion, so it binds large fragments too weakly, to the slab and to each other. A star marks what is adsorbed. Energies are electronic, with no zero-point energy unless they say so. PET-MAD ran with D3 dispersion. The slab is Mo66, with its lowest 30 atoms held, in a cell of 1.11 nm² by 25 Å, with a dipole correction. Its k-mesh is 2×2 shifted for structures and 3×3 for energies, which are extrapolated from a Gaussian smearing of 0.2 eV. Each energy had a search for lower electronic states. rev-vdW-DF2's also tested for a magnet, and the other methods have spin only where it found one. In a bond or a structure the slab's atoms are marked (s) and the layer's (l), and z is from the slab's highest atom under the layer alone. Atoms count as bonded within 1.22 times the sum of their covalent radii plus 0.1 Å, and hollows of different stacking aren't told apart. Wavenumbers are with the slab held still, so by the reduced mass the stretch of a bond to one of its atoms is too low, by up to about half where that atom is much the lighter. The layer is held still too, so the stretch of a heavy atom's bond to one of its light atoms can be several times too low. The layer's copies are spectators, and whatever the equation names is added to them. Every structure has that same count, which stay whole on the slab but are arranged anew, and its energy is taken against the layer alone, as its own search arranged it, which needn't be the lowest way. What is added can squeeze the spectators into the rest of a small cell, which can cost more than on a wide face at this coverage. Only a metal atom that is added, bare or in a complex, may bond to spectators, and not if one of its ligands is their like. Any other bond to one counts as another species, and so as another step. Whether such a layer would form, or last at a process's temperature, isn't tested here. Each reactant and product is at its lowest found, in a cell of its own with the whole layer. But MoOCl4* was sought by landing the free molecule, so a lower form may lie behind a barrier. A path may pass through such a form, and the values still count from the given one.", "the_layer_alone_in_rev-vdW-DF2": {"copies_by_their_bonds": {"H to 3 Mo": 6, "H to 2 Mo": 6}}, "search": "The learned potential PET-MAD began 36 scans and 80 guesses with the bonds half made, tried tops in 32 further arrangements of the spectators, and refined the lowest. DFT tried 2 of its lowest paths, and a lower one may exist. Moves between sites, of the spectators too, are taken to be faster than the step.", "known_errors": ["Against 15 barriers of small molecules on Ru, Rh, Ir and NiAl, derived from measurements (three are those of functionals that match molecular beams, one of them RPBE), the mean absolute error was 0.41 eV (46% of the mean size) in rev-vdW-DF2, 0.50 (55%) in r²SCAN+rVV10, 0.35 (39%) in optB88-vdW and 0.16 (18%) in RPBE. On average rev-vdW-DF2 put the 7 from the gas 0.56 eV (77%) too low, the 5 splittings on the surface 0.29 eV (31%) too low and the 3 recombinations 0.28 eV (22%) too high. In rev-vdW-DF2, 29 differences between them of over 0.2 eV (0.87 on average) were 58% off, and 86% had the right sign. So rev-vdW-DF2 missed our pass mark (0.2 eV and 25%, with differences under 50% off and 85% right in sign). RPBE met it. Trends between faces are barely tested. No measured case had a halogen, a precursor or a large ligand, or was on Mo or a silicide.", "In all 26 whole reactions that were checked against tabulated enthalpies (of metal halides, carbonyls and RuO₄), all four methods put the way from the gaseous precursor to the film too far uphill, by a mean 1.6 to 1.9 eV a molecule (47% to 57% of the mean size). Their spread doesn't show this error, and how it's shared among the steps is unknown.", "That check is of clean faces. Among spectators only two values were checked, water's binding among O on Ru and CO's barrier to burning among O on Rh (with 0.44 of a layer, against the measured 0.5), and the mean absolute error was 0.18 eV (20% of the mean size) in rev-vdW-DF2, 0.33 (37%) in r²SCAN+rVV10, 0.18 (21%) in optB88-vdW and 0.27 (30%) in RPBE. These are too few for a pass.", "A lower arrangement may exist. A fragment that is no step's reactant has seldom had such a start.", "Of 161 random states and tops on covered faces, a search twice as long from another seed found one lower by over 0.1 eV for 29 (18%), by 1.12 eV at most, and only a higher one for 25. It found one for 1 of the 2 that had none.", "In 14 random cases with no spin in the narrower cells, VASP's r²SCAN+rVV10 gave the saddles' heights over their two ends within 0.008 eV of this program's on average (1.0% of their mean size), and 0.04 eV at worst."], "outcome": "The top is a saddle that was converged on DFT's forces, with a negative curvature along its mode. DFT relaxations from its two sides gave the structures before and after it. Those could stop at 0.05 eV/Å, so either may be a shelf and no true minimum.", "top_above_the_reactants_eV": {"covered": {"rev-vdW-DF2": 0.36, "r²SCAN+rVV10": 0.39, "optB88-vdW": 0.37, "RPBE": 0.35, "range": "0.04 eV, 11% of their mean size (0.03 eV without RPBE)"}}, "top_above_the_free_molecule_eV": {"covered": {"rev-vdW-DF2": -4.83, "r²SCAN+rVV10": -5.42, "optB88-vdW": -4.61, "RPBE": -2.26, "range": "3.16 eV, 74% of their mean size (0.81 eV without RPBE)", "signs": "agree"}}, "rates": {"about": "By transition-state theory, at kT/h over the highest in free energy of the top and the two sides, with no tunnelling, diffusion or count of equivalent paths. Where two fragments meet, a constant is per site, and is to be multiplied by both coverages. The adsorbate's atoms vibrate harmonically on a rigid slab, with imaginary modes and those under 50 cm⁻¹ raised to that, which understates the entropy of what is loosely bound. They leave out the layer's own vibrations and the entropy of its arrangements. The products apart have no energy here, so no rise to them is counted.", "°C": [200, 300, 400], "forward": {"rev-vdW-DF2_zero_point_change_to_the_top_eV": -0.02, "rev-vdW-DF2_prefactor_over_the_top_at_300_°C_per_s": "5.0e+12", "log10_rate_constant_per_s": {"rev-vdW-DF2": [9.0, 9.7, 10.2], "r²SCAN+rVV10": [8.8, 9.5, 10.0], "optB88-vdW": [9.0, 9.6, 10.1], "RPBE": [9.1, 9.8, 10.2], "range": [0.3, 0.3, 0.2], "range_without_RPBE": [0.2, 0.2, 0.2]}}, "from_the_gas": {"about": "Of an ideal gas that is trapped at every collision, and then either leaves or takes this step, on 15 sites a nm². It assumes a free way to where the path begins, which may be a ready hole in the layer, so the real chance may be orders of magnitude lower.", "collisions_per_site_and_s_at_10_Pa": [5100.0, 4600.0, 4300.0], "log10_chance_per_collision_if_the_way_in_is_free": {"rev-vdW-DF2": [0.0, 0.0, 0.0], "r²SCAN+rVV10": [0.0, 0.0, 0.0], "optB88-vdW": [0.0, 0.0, 0.0], "RPBE": [0.0, 0.0, 0.0], "range": [0.0, 0.0, 0.0], "range_without_RPBE": [0.0, 0.0, 0.0]}}}, "in_rev-vdW-DF2": {"apart": {"MoOCl4*": "Mo to 4 Mo; Cl to 2 Mo (×2); Cl to 1 Mo; O to 3 Mo", "MoCl4*": "Mo to 5 Mo; Cl to 2 Mo (×3); Cl to 1 Mo"}, "along_the_path": {"before": {"eV_against_the_top_on_the_structures_mesh": -0.08, "parting_Mo1–O6_Å": 2.03, "bonded": "Mo to 4 Mo; Cl to 2 Mo (×2); Cl to 1 Mo; O to 3 Mo"}, "top": {"eV_against_the_top_on_the_structures_mesh": 0.0, "parting_Mo1–O6_Å": 2.14, "bonded": "Mo to 4 Mo; Cl to 2 Mo (×2); Cl to 1 Mo; O to 3 Mo"}, "after": {"eV_against_the_top_on_the_structures_mesh": -1.71, "parting_Mo1–O6_Å": 3.43, "bonded": "Mo to 6 Mo; Cl to 2 Mo (×2); Cl to 3 Mo; Cl to 1 Mo; O to 3 Mo; Mo to a spectator's H"}}, "at_the_top": {"bonds_to_the_slab_Å": {"Mo1–Mo(s)": [2.56, 2.71, 2.79, 3.28], "Cl2–Mo(s)": [2.49, 2.64], "Cl3–Mo(s)": [2.44], "Cl5–Mo(s)": [2.46, 2.51], "O6–Mo(s)": [2.06, 2.11, 2.11]}, "own_bonds_Å": {"Mo1–Cl2": 2.57, "Mo1–Cl3": 2.5, "Mo1–Cl4": 2.37, "Mo1–Cl5": 2.89, "Mo1–O6": 2.14}, "bader_charge_e": -2.06, "bader_charges_e": {"Mo1": 1.1, "Cl2": -0.52, "Cl3": -0.54, "Cl4": -0.51, "Cl5": -0.5, "O6": -1.09}, "work_function_eV": {"the_layer_alone": 5.1, "with_it": 5.31}, "wavenumbers_cm-1": "42i 69 77 104 112 130 148 156 180 204 223 237 259 265 312 373 423 503", "to_the_nearest_spectators_Å": ["Cl2–H(l) 2.55", "Cl5–H(l) 2.61", "O6–H(l) 2.75"], "structure_Å": "Mo1 0.00 0.00 1.01; Cl2 -0.51 -2.24 2.15; Cl3 2.31 -0.69 1.66; Cl4 0.22 1.46 2.86; Cl5 -2.71 0.16 1.98; O6 -1.03 1.66 0.15; Mo(s) -0.21 -0.87 -1.64; Mo(s) 0.83 1.55 -0.85; Mo(s) 2.78 -0.30 -0.70; Mo(s) -2.11 -1.49 0.20; Mo(s) -0.18 -3.45 0.00; Mo(s) -4.24 0.29 0.05; Mo(s) -2.15 1.03 -1.52; Mo(s) -1.17 3.51 -0.76; H(l) -2.12 -3.40 0.54; H(l) -4.07 -1.64 0.67; H(l) -0.01 4.13 0.78"}}, "notes": ["The clean face's top is no saddle.", "Past the top further bonds part, to give MoCl2* + 2 Cl* + O*, so the path doesn't end at the equation's products."], "doubts": ["The barrier to getting through the layer from the gas has no estimate here, and may be what limits this step.", "Some of these results are doubtful; see the notes after them."], "notes_on_the_results": {"doubts": ["On PET-MAD 21 of 56 starts of MoOCl4* broke up, so it may split where it reaches the slab, as most of those starts put it in a ready hole in the layer. Its state is only the lowest that stayed whole.", "On PET-MAD 50 of 64 starts of MoOCl4* on the clean face broke up, so it may split as it lands. Its state is only the lowest that stayed whole.", "In rev-vdW-DF2 1 of 5 starts of MoCl4* didn't stay as they were. The lowest of those became MoCl3* + Cl*, 0.61 eV below the given state, which may be short-lived.", "On PET-MAD 20 of 56 starts of MoCl4* broke up, so it may split where it reaches the slab, as most of those starts put it in a ready hole in the layer. Its state is only the lowest that stayed whole.", "In rev-vdW-DF2 1 of 5 starts of MoCl4* on the clean face didn't stay as they were. The lowest of those became MoCl2* + 2 Cl*, 1.58 eV below the given state, which may be short-lived.", "On PET-MAD 82 of 112 starts of MoCl4* on the clean face broke up, so it may split as it lands. Its state is only the lowest that stayed whole."]}, "run_times": ["a search for a fragment's layers with the learned potential PET-MAD (92 atoms): 1,230 s on 16 vCPUs (AMD EPYC).", "anneals by molecular dynamics, and relaxations with a learned potential, and not DFT (78 atoms): 112 s on one shared H100.", "relaxations with a learned potential, and not DFT (78 atoms): 1 s on one shared H100.", "rev-vdW-DF2 relaxation of a slab in our DFT code, 5 runs (78 atoms): 66 to 111 s each on 16 vCPUs (AMD EPYC, Intel Xeon).", "rev-vdW-DF2 single point on a slab in our DFT code, with a search for lower electronic states, 4 runs (78 to 84 atoms): 27 to 560 s each on 16 vCPUs (AMD EPYC).", "a search for a fragment's poses with the learned potential PET-MAD (72 atoms): 441 s on 16 vCPUs (AMD EPYC).", "a search for a step's saddles with the learned potential PET-MAD, 2 runs (72 to 84 atoms): 2,501 to 5,257 s each on 16 vCPUs (AMD EPYC, Intel Xeon).", "a search for a fragment's poses among spectators with the learned potential PET-MAD (84 atoms): 819 s on 16 vCPUs (AMD EPYC).", "rev-vdW-DF2 search for a saddle and its ends in our DFT code, with the learned potential PET-MAD choosing the steps (84 atoms): 1,640 s on 16 vCPUs (AMD EPYC).", "r²SCAN+rVV10 single point on a slab in our DFT code, with a search for lower electronic states, 2 runs (78 to 84 atoms): 158 to 231 s each on 16 vCPUs (AMD EPYC).", "optB88-vdW single point on a slab in our DFT code, with a search for lower electronic states, 2 runs (78 to 84 atoms): 53 to 84 s each on 16 vCPUs (AMD EPYC).", "RPBE single point on a slab in our DFT code, with a search for lower electronic states, 2 runs (78 to 84 atoms): 61 to 73 s each on 16 vCPUs (AMD EPYC, Intel Xeon).", "rev-vdW-DF2 force constants of an adsorbate by finite differences in our DFT code (84 atoms): 806 s on 16 vCPUs (AMD EPYC)."]}